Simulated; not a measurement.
{"what": "The least recoil energy that knocks S₂F off a surface, as in sputtering and in the ion step of plasma atomic layer etching", "surface": "a monolayer of MoS₂, then modified (added F: 8 in the cell, or 5.7 per nm²)", "kick": "It's given to the group S₂F, led by its S, along the outward normal. All its atoms get the same velocity, whereas a real collision usually hits one. Of a recoil of the S alone, only 39% would be the motion of the group as a whole, so its threshold could be quite different.", "series": "Other records change the material, its ending, the modifier, its coverage, the kicked atoms or the angle.", "method": "Born–Oppenheimer molecular dynamics in plane-wave PAW DFT, with r²SCAN in VASP, a cutoff of 400 eV and no dipole correction. Here a spin-polarised state is the lower after only a small stretch, so it was also tried at every fifth step until it was found. The cell has Γ alone, Gaussian smearing of 0.08 eV, whose free energy it follows, and the PAW files F, Mo and S.", "search": "The kicked atoms are given one common velocity, and the rest start still, at 0 K. Velocity Verlet moves them on VASP's forces, with no thermostat and a time step that keeps each move under about 0.1 Å. As bonds stretch, the electrons are solved again from spin-polarised starts, and a lower state is taken. A trial near the threshold then goes back to about where that state became the lower. The energy that it still gains is added to the outward motion of the kicked atoms and their ligands. A trial ends once the leading atom has turned back, or has come clear, with whatever it carries, by 2.5 Å more than the covalent radii's sum and at least 4 Å, or by 0.8 Å less once it's over the whole slab and pulled by under 0.2 eV/Å. One that does neither in 1.6 ps or 700 steps, or that nears the slab's next image, counts as not leaving. One that is clear counts as leaving if it has energy to spare. That is its kinetic energy along the normal, less the binding that remains and the numerical drift of the total energy, of which a hot molecule, or one with atoms that weren't kicked, is charged only its rise's share. The binding comes from the slab and the fragment calculated apart, each neutral and as it stands. Kicks are tried until one that takes it off and one that doesn't lie within 6%. That assumes that a stronger kick never does less, which can fail where the atom runs into others or can take them with it.", "limits": "This is one site and one direction, and counts only the first flight. What leaves is taken to be neutral, and the electrons stay in their lowest state that was found. Their total spin is free to change, which a real flight may be too quick for, and would then cost more. There are no vibrations, which would spread the threshold, and no spin–orbit coupling, which would lower it for a heavy open-shell atom. It isn't the ion energy at which sputtering begins, since an ion passes on only part of its energy, and that has to be turned outwards.", "check_against_measurements": "Three thresholds in r²SCAN were checked against electron-beam damage. A threshold's largest part is the energy to free an atom, which was checked by 24 elements' cohesive energies, without zero-point or spin–orbit terms. In r²SCAN those are a mean of 0.36 eV (6%) off, and the differences between elements 0.51 eV (25%), of which 94% have the right sign. The three thresholds meet the marks that were set beforehand, and those differences miss theirs, of 20%. Neither check has a surface of this sort, so it's unchecked.", "slab": "Mo₁₆F₈S₃₂, over 140 Å². The sheet has the bulk crystal's lattice, and hangs free. The modified layer is the lowest, in r²SCAN+rVV10 in our DFT code, of those that learned potentials proposed after 13,491 trial structures. A plasma leaves a layer that is less ordered, and often thicker. Its lattice is r²SCAN+rVV10's, from our DFT code. Its free atoms were relaxed in r²SCAN in VASP, to a largest force of 0.04 eV/Å.", "threshold_in_r²SCAN": {"no_threshold": "The search was stopped unfinished, for want of computing time. A kick of 0.4 eV took the S off, as S₂F. The threshold may be much lower."}, "the_kicked_atoms": {"about": "In r²SCAN, before the kick. Bonds are judged by distance, up to 1.25 times the covalent radii's sum, but none is counted between a compound's cations, and only one for an H on a non-metal. Bader's charges scatter by about 0.1 e between like atoms.", "kicked_mass_Da": 83.1, "depth_of_the_S_under_the_highest_atom_Å": 0.74, "bonds_to_the_rest_Å": {"S–Mo": [2.68]}, "bonds_within_the_group_Å": {"S–S": [1.87], "S–F": [1.65]}, "Bader_charges_e": {"the_kicked_S": 0.65, "the_whole_group": -0.03, "mean_of_the_atoms_that_hold_it": {"Mo": 2.43}}, "the_slab's_gap_on_these_k_points_eV": 0.32}, "frozen_removal_energy": {"about": "The energy to take the kicked atoms far away with every atom frozen, theirs and the slab's, as single points on the r²SCAN structure. The slab and the free atoms are each neutral, and each the lowest that a few starting spins led to. The other methods start from r²SCAN's electronic states, and only rVV10 has long-range dispersion. Nothing relaxes, so it's more than a desorption energy.", "eV": {"r²SCAN": 0.47, "r²SCAN+rVV10": 0.67, "PBEsol": 0.76, "RPBE": 0.15, "HSE06": 0.02}, "the_methods": "agree that it costs energy", "spread_eV": 0.74, "spread_%_of_r²SCAN's": 156.9, "moments_in_r²SCAN_μB": {"free S₂F": 1, "the slab that is left": 1.0}, "note": "HSE06's value counts from a spin-polarised run of the whole slab, which ended with no net moment, but 0.11 eV under the run without spin."}, "trials_in_r²SCAN": [{"kick_eV": 0.4, "outcome": "S₂F leaves", "after_fs": 368, "steps_calculated": 114, "highest_rise_of_the_group's_centre_Å": 2.41, "kinetic_energy_along_the_normal_eV": 0.19, "binding_that_remains_eV": 0.05, "spare_eV": 0.16, "gained_by_changes_of_spin_state_eV": 0.02, "drift_of_the_total_energy_%_of_the_kick": -4.9}], "the_slowest_flight_that_left": {"about": "In r²SCAN, after the kick of 0.4 eV. The rise, the kinetic energy and the pull are along the normal, for the centre of mass of the kicked atoms with any ligands that hung on them, less any that have broken away. Their moment is that within the PAW spheres, which hold only part of it.", "columns": ["fs", "rise_Å", "kinetic_energy_eV", "the_cell's_potential_energy_eV", "pull_back_eV_per_Å", "moment_μB"], "rows": [[60.35, 0.51, 0.21, 0.08, 0.34, 0.37], [142.07, 1.01, 0.13, 0.17, 0.04, 0.54], [230.34, 1.5, 0.15, 0.03, -0.16, 0.59], [308.79, 2.01, 0.19, -0.07, 0.04, 0.59]], "hardest_pull_eV_per_Å": 0.59, "at_a_rise_of_Å": 0.28, "as_S₂F_comes_clear": {"angle_from_the_normal_deg": 9, "kinetic_energy_of_its_sideways_motion_eV": 0.0, "kinetic_energy_of_its_rotation_and_vibration_eV": 0.01, "kinetic_energy_of_the_slab_eV": 0.15, "largest_move_of_an_atom_of_the_slab_Å": 0.61}}, "tests_of_the_method": {"The frozen removal energy in r²SCAN on a shifted 2×2 mesh": {"eV": 0.48, "difference_eV": 0.01, "difference_%": 1.5}}, "structure": {"about": "In Å, with atoms counted from 0.", "cell": [[12.693, 0.0, 0.0], [-6.346, 10.992, 0.0], [0.0, 0.0, 22.3]], "symbols": ["S", "S", "S", "S", "S", "S", "S", "S", "S", "S", "S", "S", "S", "S", "S", "S", "Mo", "Mo", "Mo", "Mo", "Mo", "Mo", "Mo", "Mo", "Mo", "Mo", "Mo", "Mo", "Mo", "Mo", "Mo", "Mo", "S", "S", "S", "S", "S", "S", "S", "S", "S", "S", "S", "S", "S", "S", "S", "S", "F", "F", "F", "F", "F", "F", "F", "F"], "positions": [[1.589, 0.943, 2.039], [0.016, 3.679, 2.027], [-1.617, 6.363, 1.961], [-3.189, 9.193, 1.993], [4.751, 0.903, 2.025], [3.156, 3.676, 2.029], [1.585, 6.471, 1.965], [-0.038, 9.152, 1.992], [7.932, 0.859, 2.061], [6.347, 3.632, 2.013], [4.792, 6.36, 1.958], [3.22, 9.146, 1.979], [11.115, 0.904, 2.017], [9.519, 3.634, 2.012], [7.935, 6.393, 1.97], [6.368, 9.192, 1.988], [-0.006, 1.845, 3.593], [-1.588, 4.575, 3.566], [-3.183, 7.324, 3.529], [-4.759, 10.081, 3.575], [3.18, 1.845, 3.599], [1.586, 4.646, 3.578], [-0.103, 7.389, 3.452], [-1.618, 10.069, 3.548], [6.358, 1.799, 3.581], [4.761, 4.575, 3.565], [3.277, 7.387, 3.448], [1.642, 11.541, 7.775], [9.505, 1.798, 3.576], [7.933, 4.572, 3.556], [6.358, 7.323, 3.526], [4.795, 10.068, 3.537], [1.584, 0.92, 5.144], [0.007, 3.707, 5.138], [-1.587, 6.436, 5.086], [-3.17, 9.145, 5.109], [4.774, 0.874, 5.143], [3.166, 3.709, 5.138], [1.588, 6.62, 5.012], [3.541, 11.15, 9.626], [7.931, 0.733, 5.018], [6.353, 3.657, 5.116], [4.761, 6.437, 5.083], [5.248, 11.314, 8.881], [11.095, 0.872, 5.13], [9.511, 3.654, 5.116], [7.932, 6.417, 5.104], [6.341, 9.145, 5.106], [2.862, 10.259, 7.113], [0.504, 13.022, 7.569], [3.435, 9.021, 4.749], [0.842, 11.381, 9.453], [-0.259, 9.023, 4.76], [0.385, 10.238, 7.256], [2.992, 12.827, 7.477], [3.156, 12.574, 10.363]], "held_atoms": [], "kicked_atoms": [39, 43, 55], "direction_of_the_kick": [0, 0, 1], "moves_of_over_0.2_Å_by_the_end_of_the_trial_at_0.4_eV": {"Mo 27": [-0.33, 0.22, -0.16], "S 39": [0.06, -0.29, 2.24], "S 43": [0.09, 0.15, 2.63], "F 48": [-0.16, 0.27, 0.32], "F 49": [-0.53, 0.07, 0.05], "F 51": [0.52, 0.05, 0.02], "F 53": [-0.48, 0.29, 0.09], "F 54": [-0.46, 0.39, 0.06], "F 55": [-0.39, -0.54, 2.3]}}, "run_times": ["r²SCAN relaxation in VASP (56 atoms): 963 s on 16 vCPUs (Intel Xeon).", "single point in VASP (r²SCAN), 5 runs (53 to 56 atoms): 161 to 2,693 s each on 16 vCPUs (AMD EPYC, Intel Xeon).", "single points of a free atom or molecule in VASP, in several spin states (r²SCAN), 2 runs (3 atoms): 42 to 52 s each on 16 vCPUs (AMD EPYC).", "a leg of a r²SCAN trajectory in VASP, 4 runs (56 atoms): 1,678 to 4,815 s each on 16 vCPUs (AMD EPYC).", "single points in VASP (r²SCAN, r²SCAN+rVV10, PBEsol, RPBE), 2 runs (53 to 56 atoms): 191 to 531 s each on 16 vCPUs (AMD EPYC).", "single points of a free atom or molecule in VASP, in several spin states (r²SCAN, r²SCAN+rVV10, PBEsol, RPBE) (3 atoms): 63 s on 16 vCPUs (AMD EPYC).", "r²SCAN single point in VASP, with Bader's charges by critic2 (56 atoms): 163 s on 16 vCPUs (AMD EPYC).", "single points in VASP (r²SCAN, HSE06), 2 runs (53 to 56 atoms): 639 to 1,561 s each on 16 vCPUs (AMD EPYC, Intel Xeon).", "single points of a free atom or molecule in VASP, in several spin states (r²SCAN, HSE06) (3 atoms): 67 s on 16 vCPUs (Intel Xeon)."]}